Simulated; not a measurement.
{"title": "an adsorbed PdCl taking Cl from the terrace, and leaving as PdCl₂, on Pd(111) with 1 Cl on the cell's terrace", "sort": "a metal adatom's uptake of a ligand, and its desorption", "process": "chemical etching, by neutral molecules or atoms in a vacuum, with no ions, light or solvent", "equation": "*PdCl + *Cl → PdCl₂(g)", "notation": "A star marks an atom or group that is bound to the metal, and (g) one molecule in the gas. The adatom is written with every ligand that touches it, whether or not that also touches the terrace.", "surface": "Pd(111), with one Pd adatom as *PdCl, and 1 further Cl on the terrace in each cell (1.0 per nm²). A learned potential relaxed 240 arrangements, and DFT 3 of the lowest that have just those ligands on the adatom, a further Cl near it and a whole terrace. The lowest that kept those ligands and the terrace in DFT is used, and another form may be lower.", "series": [{"series": "A metal's adatom takes a ligand from the terrace and desorbs (the element that it takes: Cl; the atoms of that element that it already has: 1; its other ligands, which are O atoms: 0; the atoms of that element on the cell's terrace: 1)", "what_changes": "the metal and its face", "here": "Pd on Pd(111)"}, {"series": "A metal's adatom takes a ligand from the terrace and desorbs (the metal and its face: Pd on Pd(111); the atoms of that element that it already has: 1; its other ligands, which are O atoms: 0; the atoms of that element on the cell's terrace: 1)", "what_changes": "the element that it takes", "here": "Cl"}, {"series": "A metal's adatom takes a ligand from the terrace and desorbs (the metal and its face: Pd on Pd(111); the element that it takes: Cl; its other ligands, which are O atoms: 0; the atoms of that element on the cell's terrace: 1)", "what_changes": "the atoms of that element that it already has", "here": 1}, {"series": "A metal's adatom takes a ligand from the terrace and desorbs (the metal and its face: Pd on Pd(111); the element that it takes: Cl; the atoms of that element that it already has: 1; its other ligands, which are O atoms: 0)", "what_changes": "the atoms of that element on the cell's terrace", "here": 1}], "method": {"slab": "The slab was cut from the bulk crystal, with 4 atomic layers. The lowest 2 are held at the bulk's places. For this record DFT relaxed all but the 32 held atoms of the slab's 67 (Pd₆₅Cl₂), in a periodic cell of 11.00 by 11.00 Å at 120° (1.05 nm²) that is 22.5 Å high.", "dft": "Plane-wave PAW DFT, with a cutoff of 510 eV (around which the plane waves fade out), a 3×3 mesh of k-points shifted from Γ by 0.5 and 0.5 of a step, Gaussian smearing of 0.2 eV and a dipole correction. Each gas is one molecule in a box, at the same cutoff. Structures were converged on r²SCAN+rVV10's own forces, to 0.03 eV/Å unless a doubt says otherwise, by our optimiser, in which a learned potential only chooses the next point. Each energy is then a single point with a search for lower electronic states, magnetic ones included. That search keeps the metal's magnetic order.", "search": "Paths were searched with the potential PET-MAD (PET-MAD-S 1.6, learned from r²SCAN without spin), with D3(BJ) added. From 2 choices of reacting atoms it relaxed 111 poses with the bonds half made, tried to climb from 5 of them to saddles, and drove the bonds from 10 other starts, and found 11 paths, repeats included. The choices were of these sorts: with Cl pulled along the terrace; with Cl pulled off the terrace. 5 of the lowest paths were then tried in DFT. Each saddle has a negative curvature in DFT, and was followed down on both sides. A lower path, or another reaction altogether, may exist. Beside those counts, a second search from 23 new starts, with another learned potential, offered DFT two further paths. The path from those searches leaves out a move of over 1 Å on the terrace. So a learned potential tried 265 hops, turns and uptakes, in search of a whole route, with any minima that the terrace's symmetry or an exchange of like atoms relates taken as one. DFT sized 3 routes, by a few steps of relaxation at new minima, and across the proposed modes of new saddles. The record gives the best that DFT then followed, with each saddle converged and followed down on both sides. Not every saddle's vibrations were calculated, and at those without, only a few directions were tested for a second negative curvature.", "zero_point_terms": "They are harmonic, from the vibrations of 9 atoms at and around the reacting bonds, with all the others held.", "warnings": "The optimiser's points go through the program's interface for dynamics, which can warn of a trajectory's energy whenever the search jumps to an unrelated structure. A real change of electronic state at a given structure shows against its single point, and is then listed as a doubt."}, "known_errors": ["This sort of step hasn't been checked against measurements. In a related check of 14 measured bonds of H, O, Cl and I atoms to metals, r²SCAN+rVV10 overbound by a mean 12% (28% in the four with a halogen), where RPBE erred by 5%.", "In 25 such steps whose site and path were searched again, from other seeds and harder, the barrier moved by a mean 0.09 eV (16%). It fell by 0.1 to 0.2 eV in four, and rose by 0.1 to 0.5 eV in six. ", "Energies are electronic ones, extrapolated to no smearing, with no zero-point, thermal or entropy terms and no spin–orbit coupling. They hold for this slab and coverage, and the slab's size wasn't varied for this case.", "The adatom stands for one that a step edge, an ion or earlier etching has supplied, and the cost of making it isn't included. Real metals often etch through a thicker reacted layer, or as dimers and trimers, which weren't calculated."], "doubts": ["The leaving molecule has an open shell, for which semilocal DFT without spin–orbit coupling is less sure. That bears only on the energies to the gas.", "Some of these results are doubtful; see the notes after them."], "reacting_bonds": {"mechanism_searched": "The adatom binds one more Cl, which may also stay bound to the terrace. The path ends at the adsorbed PdCl₂, if that has a minimum, and the desorption is then given only as an energy.", "bonds_to_form": ["Pd65–Cl67"], "bonds_free_to_break_or_stay": ["Pd51–Cl67", "Pd62–Cl67", "Pd63–Cl67"]}, "outcome": "Two saddles were found on the path. The step's largest rise is from the path's end to the products apart. The barrier's saddle is that of the approach across the terrace, with the new bond's atoms still 3.9 Å apart. At the path's end the new ligand is on 2 terrace atoms.", "values": [{"quantity": "barrier", "definition": "The energy of saddle 2 less that of the surface before the step. It's the path's largest rise from a minimum to a later saddle.", "eV": {"r²SCAN+rVV10": 0.14, "rev-vdW-DF2": 0.19, "RPBE": 0.22}, "agreement": "The slab's 2 methods with dispersion span 0.05 eV, or 36% of r²SCAN+rVV10's value.", "zero_point_term_to_add_eV": {"r²SCAN+rVV10": -0.01}}, {"quantity": "reverse barrier", "definition": "The energy of saddle 2 less that of the path's end. It's the largest such rise on the way back from the path's end, from a minimum that has the new bond, and before any clearly lower one that lacks it.", "eV": {"r²SCAN+rVV10": 0.47, "rev-vdW-DF2": 0.42, "RPBE": 0.42}, "agreement": "The slab's 2 methods with dispersion span 0.05 eV, or 11% of r²SCAN+rVV10's value.", "zero_point_term_to_add_eV": {"r²SCAN+rVV10": -0.01}}, {"quantity": "largest rise", "definition": "Each method's own largest rise from one state to a later one, between the reactants and the products, among the states that it calculated. In r²SCAN+rVV10 it's from the path's end to the products apart.", "eV": {"r²SCAN+rVV10": 4.31, "rev-vdW-DF2": 3.75, "RPBE": 2.25}, "agreement": "The slab's 2 methods with dispersion span 0.56 eV, or 13% of r²SCAN+rVV10's value.", "zero_point_term_to_add_eV": {"r²SCAN+rVV10": -0.03}}, {"quantity": "reaction energy", "definition": "The energy of the products apart less that of the surface before the step. It's negative where the step releases energy. The surface after was relaxed from an earlier path's end, and may not be in its lowest form.", "eV": {"r²SCAN+rVV10": 3.98, "rev-vdW-DF2": 3.51, "RPBE": 2.05}, "agreement": "The slab's 2 methods with dispersion agree on the sign, and span 0.47 eV, or 12% of r²SCAN+rVV10's value. RPBE, without dispersion, has the same sign as r²SCAN+rVV10.", "zero_point_term_to_add_eV": {"r²SCAN+rVV10": -0.03}}, {"quantity": "reaction energy before anything leaves", "definition": "The energy of the path's end less that of the surface before the step. The path's end may not be the adsorbed product's lowest form.", "eV": {"r²SCAN+rVV10": -0.33, "RPBE": -0.2}, "zero_point_term_to_add_eV": {"r²SCAN+rVV10": -0.01}}, {"quantity": "desorption energy of what leaves", "definition": "The energy of the products apart less that of the path's end. It includes the surface's relaxation afterwards, and no barrier to it was searched for. The path's end may not be the adsorbed product's lowest form.", "eV": {"r²SCAN+rVV10": 4.31, "rev-vdW-DF2": 3.75, "RPBE": 2.25}, "agreement": "The slab's 2 methods with dispersion agree on the sign, and span 0.56 eV, or 13% of r²SCAN+rVV10's value. RPBE, without dispersion, has the same sign as r²SCAN+rVV10.", "zero_point_term_to_add_eV": {"r²SCAN+rVV10": -0.03}}], "rate_constants": {"about": "log₁₀ of rates in s⁻¹ over one saddle at one site, by harmonic transition-state theory. Each takes its method's energies, and r²SCAN+rVV10's quantum vibrations of the atoms that the zero-point terms cover, with those under 50 cm⁻¹ raised to that. The spread is that of the methods with dispersion. It isn't the whole error, since tunnelling, other paths, anharmonic motion and the other atoms' entropy are left out. None is given where a barrier is too low for the theory, or from a molecule that the method binds by under 3kT. They haven't been checked against measurements, and aren't rates of growth or etching.", "tables": [{"of": "From the surface before the step over saddle 2. The products lie above this saddle, so the whole step can be far slower.", "rates": [{"celsius": 25, "log10_per_second": {"r²SCAN+rVV10": 10.3, "rev-vdW-DF2": 9.5, "RPBE": 8.9}, "spread_in_decades": 0.8}, {"celsius": 250, "log10_per_second": {"r²SCAN+rVV10": 11.3, "rev-vdW-DF2": 10.8, "RPBE": 10.5}, "spread_in_decades": 0.5}, {"celsius": 600, "log10_per_second": {"r²SCAN+rVV10": 11.8, "rev-vdW-DF2": 11.5, "RPBE": 11.3}, "spread_in_decades": 0.3}]}, {"of": "Backwards from the path's end over saddle 2.", "rates": [{"celsius": 25, "log10_per_second": {"r²SCAN+rVV10": 4.6, "rev-vdW-DF2": 5.4, "RPBE": 5.3}, "spread_in_decades": 0.8}, {"celsius": 250, "log10_per_second": {"r²SCAN+rVV10": 8.0, "rev-vdW-DF2": 8.4, "RPBE": 8.4}, "spread_in_decades": 0.4}, {"celsius": 600, "log10_per_second": {"r²SCAN+rVV10": 9.8, "rev-vdW-DF2": 10.0, "RPBE": 10.0}, "spread_in_decades": 0.2}]}]}, "notes": ["A separate search found no form of the adsorbed product that lies more than 0.05 eV below the path's end in r²SCAN+rVV10.", "In rev-vdW-DF2 the atoms' moments differ much from r²SCAN+rVV10's in the surface before the step, the surface after the step, saddle 1, saddle 2 and the path's end.", "In RPBE the atoms' moments differ much from r²SCAN+rVV10's in the surface before the step, the surface after the step, saddle 1, saddle 2 and the path's end."], "states": {"about": "All of these are r²SCAN+rVV10's, unless a key names another method. An atom's number is its place in the cell, and a bonded neighbour is any atom within about 1.3 times the sum of the covalent radii, which at a saddle can be a mere contact. Energies count from the surface before the step, with any arriving gas far away. An imaginary wavenumber is from DFT's curvature along a direction that the optimiser's model gave, so its size is a lower limit. Atoms' moments are Hirshfeld's. Where a molecule has no bound empty level, its LUMO is a state of its box. A d band's centre is taken from 10 eV below the Fermi level to 5 eV above. The dipole is the whole cell's, and is positive where its positive end is on top.", "in_order": [{"state": "the surface before the step", "is": "a minimum", "energy_eV": 0.0, "lengths_Å": {"Pd65–Cl67": 4.69, "Pd51–Cl67": 2.46, "Pd62–Cl67": 2.44, "Pd63–Cl67": 2.45}, "bonded_neighbours_Å": {"Pd51": "Cl67 2.46, 9 Pd at 2.69 to 2.88", "Pd62": "Cl67 2.44, 9 Pd at 2.70 to 2.87", "Pd63": "Cl67 2.45, 9 Pd at 2.71 to 2.88", "Pd65": "Cl66 2.35, Pd53 2.55, Pd52 2.57, Pd49 2.70", "Cl67": "Pd62 2.44, Pd63 2.45, Pd51 2.46"}, "bader_charges_e": {"Pd51": 0.11, "Pd62": 0.09, "Pd63": 0.09, "Cl67": -0.41}, "moments_muB": {"cell": 25.91, "Pd51": 0.35, "Pd62": 0.33, "Pd63": 0.35, "Pd65": 0.44, "Cl67": 0.09}, "work_function_eV": 5.39, "d_band_centres_from_the_fermi_level_eV": {"Pd51": -2.13, "Pd62": -2.16, "Pd63": -2.16, "Pd65": -1.73}, "cell's_moment_by_method_muB": {"r²SCAN+rVV10": 25.9, "rev-vdW-DF2": 0.0, "RPBE": 0.0}, "dipole_e_Å": -0.07}, {"state": "the path's start", "is": "a minimum", "energy_eV": 0.0, "lengths_Å": {"Pd65–Cl67": 4.69, "Pd51–Cl67": 2.46, "Pd62–Cl67": 2.44, "Pd63–Cl67": 2.45}}, {"state": "saddle 1", "is": "a saddle", "energy_eV": 0.14, "lengths_Å": {"Pd65–Cl67": 4.42, "Pd51–Cl67": 2.45, "Pd62–Cl67": 2.43, "Pd63–Cl67": 2.46}, "angles_deg": {"Pd51–Cl67–Pd65": 64, "Pd62–Cl67–Pd65": 133, "Pd63–Cl67–Pd65": 81}, "imaginary_wavenumber_per_cm": 38, "bonded_neighbours_Å": {"Pd51": "Cl67 2.45, 9 Pd at 2.70 to 2.87", "Pd62": "Cl67 2.43, 9 Pd at 2.69 to 2.87", "Pd63": "Cl67 2.46, 9 Pd at 2.71 to 2.87", "Pd65": "Cl66 2.37, Pd53 2.54, Pd52 2.61, Pd56 2.80", "Cl67": "Pd62 2.43, Pd51 2.45, Pd63 2.46"}, "bader_charges_e": {"Pd51": 0.1, "Pd62": 0.09, "Pd63": 0.09, "Pd65": 0.2, "Cl67": -0.42}, "moments_muB": {"cell": 26.0, "Pd51": 0.34, "Pd62": 0.34, "Pd63": 0.34, "Pd65": 0.38, "Cl67": 0.09}, "work_function_eV": 5.24, "dipole_e_Å": 0.02, "other_bonds_since_the_reactants": "Pd56–Pd65 and Pd57–Cl66 formed, and Pd49–Pd65 parted"}, {"state": "intermediate 1", "is": "a minimum", "energy_eV": 0.0, "lengths_Å": {"Pd65–Cl67": 4.49, "Pd51–Cl67": 2.45, "Pd62–Cl67": 2.44, "Pd63–Cl67": 2.45}, "other_bonds_since_the_reactants": "Pd56–Pd65 and Pd57–Cl66 formed, and Pd49–Pd65 and Pd56–Cl66 parted"}, {"state": "saddle 2", "is": "a saddle", "energy_eV": 0.14, "lengths_Å": {"Pd65–Cl67": 3.9, "Pd51–Cl67": 2.45, "Pd62–Cl67": 2.45, "Pd63–Cl67": 2.46}, "angles_deg": {"Pd51–Cl67–Pd65": 59, "Pd62–Cl67–Pd65": 130, "Pd63–Cl67–Pd65": 87}, "imaginary_wavenumber_per_cm": 50, "bonded_neighbours_Å": {"Pd51": "Cl67 2.45, 9 Pd at 2.69 to 2.87", "Pd62": "Cl67 2.45, 9 Pd at 2.70 to 2.87", "Pd63": "Cl67 2.46, 9 Pd at 2.71 to 2.87", "Pd65": "Cl66 2.36, Pd56 2.54, Pd52 2.62, Pd53 2.81", "Cl67": "Pd51 2.45, Pd62 2.45, Pd63 2.46"}, "bader_charges_e": {"Pd51": 0.09, "Pd62": 0.09, "Pd63": 0.09, "Pd65": 0.21, "Cl67": -0.42}, "moments_muB": {"cell": 25.99, "Pd51": 0.31, "Pd62": 0.34, "Pd63": 0.33, "Pd65": 0.37, "Cl67": 0.09}, "work_function_eV": 5.24, "dipole_e_Å": 0.02, "other_bonds_since_the_reactants": "Pd53–Cl66, Pd56–Pd65 and Pd57–Cl66 formed, and Pd49–Pd65 and Pd56–Cl66 parted"}, {"state": "the path's end", "is": "a minimum", "energy_eV": -0.33, "lengths_Å": {"Pd65–Cl67": 2.33, "Pd51–Cl67": 2.54, "Pd62–Cl67": 3.07, "Pd63–Cl67": 2.52}, "bonded_neighbours_Å": {"Pd51": "Cl67 2.54, 10 Pd at 2.72 to 2.87", "Pd62": "9 Pd at 2.70 to 2.82", "Pd63": "Cl67 2.52, 9 Pd at 2.74 to 2.82", "Pd65": "Cl66 2.32, Cl67 2.33, Pd52 2.58, Pd56 2.77, Pd51 2.86", "Cl67": "Pd65 2.33, Pd63 2.52, Pd51 2.54"}, "bader_charges_e": {"Pd51": 0.07, "Pd62": 0.01, "Pd63": 0.08, "Pd65": 0.29, "Cl67": -0.43}, "moments_muB": {"cell": 26.13, "Pd51": 0.35, "Pd62": 0.36, "Pd63": 0.36, "Cl67": 0.07}, "work_function_eV": 5.31, "dipole_e_Å": -0.02, "other_bonds_since_the_reactants": "Pd51–Pd65, Pd53–Cl66 and Pd56–Pd65 formed, and Pd49–Pd65 and Pd53–Pd65 parted"}, {"state": "the surface after the step", "is": "a minimum", "bonded_neighbours_Å": {"Pd51": "9 Pd at 2.75 to 2.76", "Pd62": "9 Pd at 2.75 to 2.76", "Pd63": "9 Pd at 2.75 to 2.76"}, "bader_charges_e": {"Pd51": -0.04, "Pd62": -0.04, "Pd63": -0.04}, "moments_muB": {"cell": 25.02, "Pd51": 0.33, "Pd62": 0.33, "Pd63": 0.33}, "work_function_eV": 5.27, "cell's_moment_by_method_muB": {"r²SCAN+rVV10": 25.0, "rev-vdW-DF2": 0.0, "RPBE": 0.0}, "dipole_e_Å": 0.0}, {"state": "the leaving gas", "is": "a molecule of PdCl₂", "lengths_Å": {"Pd65–Cl67": 2.18}, "bonded_neighbours_Å": {"Pd65": "Cl66 2.18, Cl67 2.18", "Cl67": "Pd65 2.18"}, "bader_charges_e": {"Pd65": 0.68, "Cl67": -0.34}, "moments_muB": {"molecule": 2.0, "Pd65": 1.11, "Cl66": 0.44, "Cl67": 0.44}, "homo_lumo_gap_eV": {"r²SCAN+rVV10": 0.76}}]}, "structures": {"about": "Positions in Å of the reacting groups and the atoms that hold them, with the vacuum along +z. The minima and saddles are r²SCAN+rVV10's. The slab is periodic in its plane, so two bonded atoms may be printed a cell apart.", "the path's start": "Pd49 0.01 6.35 12.78; Pd51 2.82 1.59 12.75; Pd52 1.35 3.94 12.66; Pd53 2.79 6.40 12.66; Pd56 4.14 3.98 12.84; Pd57 5.52 6.33 12.73; Pd62 1.39 -0.87 12.74; Pd63 -0.06 1.60 12.75; Pd65 1.64 5.43 14.72; Cl66 3.67 4.32 15.18; Cl67 1.37 0.76 14.55", "saddle 1": "Pd49 0.03 6.35 12.77; Pd51 2.81 1.61 12.75; Pd52 1.35 3.96 12.69; Pd53 2.74 6.43 12.64; Pd56 4.15 3.95 12.78; Pd57 5.52 6.34 12.80; Pd62 1.40 -0.86 12.76; Pd63 -0.05 1.61 12.75; Pd65 2.51 5.04 14.76; Cl66 4.86 5.26 14.93; Cl67 1.39 0.77 14.56", "saddle 2": "Pd49 -0.01 6.36 12.73; Pd51 2.82 1.66 12.79; Pd52 1.33 3.99 12.69; Pd53 2.72 6.37 12.78; Pd56 4.22 3.95 12.64; Pd57 5.52 6.35 12.80; Pd62 1.40 -0.84 12.76; Pd63 -0.05 1.63 12.76; Pd65 2.89 4.39 14.76; Cl66 4.31 6.27 14.94; Cl67 1.38 0.80 14.58", "the path's end": "Pd49 -0.03 6.38 12.73; Pd51 2.80 1.57 12.73; Pd52 1.31 4.02 12.66; Pd53 2.73 6.37 12.78; Pd56 4.18 3.96 12.72; Pd57 5.53 6.37 12.73; Pd62 1.38 -0.82 12.73; Pd63 -0.02 1.62 12.78; Pd65 2.52 3.45 14.87; Cl66 3.51 5.54 14.94; Cl67 1.40 1.40 14.85"}, "notes_on_the_results": {"doubts": ["r²SCAN+rVV10 makes this slab magnetic, which is probably an artefact of the functional, and an adsorbate that quenches its moments pays for that.", "At saddle 2 none of the step's own bonds is clearly forming or breaking: each is either well beyond a bond's length or little changed by the unstable mode, in which Cl66 moves most. So it's either a very loose saddle or that of another motion on the way, such as a group's turning. Values that rest on it are this path's, and a better path may lie lower."]}, "run_times": ["search for an adatom's site with the learned potential PET-MAD and D3(BJ), 2 runs (67 atoms): 270 to 328 s each on 16 vCPUs (Intel Xeon).", "r²SCAN+rVV10 relaxation, with the learned potential PET-MAD choosing the steps, 10 runs (64 to 67 atoms): 505 to 880 s each on 16 vCPUs (AMD EPYC, AMD EPYC 9755, Intel Xeon, Intel Xeon 6975P-C, Intel Xeon Platinum 8488C).", "r²SCAN+rVV10 single point, with a search for lower electronic states, 14 runs (64 to 67 atoms): 298 to 818 s each on 16 vCPUs (AMD EPYC, AMD EPYC 9755, Intel Xeon, Intel Xeon 6975P-C, Intel Xeon Platinum 8488C).", "r²SCAN+rVV10 relaxations of a molecule in the DFT code, from several shapes and spins (3 atoms): 2,213 s on 8 vCPUs (Intel Xeon).", "search for the step's paths with the learned potential PET-MAD and D3(BJ) (67 atoms): 1,093 s on 16 vCPUs (AMD EPYC).", "starts for a second search with the learned potential PET-MAD and D3(BJ) (67 atoms): 195 s on 8 vCPUs (Intel Xeon).", "searches for saddles and their ends with a learned potential, and not DFT, 6 runs (67 atoms): 28 to 88 s each on one shared H100.", "single points on a second search's paths with the learned potential PET-MAD and D3(BJ) (67 atoms): 41 s on 4 vCPUs (Intel Xeon).", "r²SCAN+rVV10 search for saddles and their ends in the DFT code, with the learned potential PET-MAD choosing the steps, 2 runs (67 atoms): 6,397 to 10,534 s each on 16 vCPUs (AMD EPYC 9755, Intel Xeon).", "r²SCAN+rVV10 relaxation of a molecule in the DFT code, with the learned potential PET-MAD choosing the steps, 2 runs (3 atoms): 81 to 85 s each on 8 vCPUs (Intel Xeon).", "r²SCAN+rVV10 single point of a molecule in the DFT code, with a search for lower electronic states, 2 runs (3 atoms): 51 to 59 s each on 8 vCPUs (AMD EPYC 9755).", "rev-vdW-DF2 single point of a molecule in the DFT code, with a search for lower electronic states (3 atoms): 45 s on 8 vCPUs (Intel Xeon).", "RPBE single point of a molecule in the DFT code, with a search for lower electronic states (3 atoms): 26 s on 8 vCPUs (Intel Xeon).", "rev-vdW-DF2 single point, with a search for lower electronic states, 2 runs (67 atoms): 219 to 301 s each on 16 vCPUs (AMD EPYC, AMD EPYC 9755).", "RPBE single point, with a search for lower electronic states, 2 runs (67 atoms): 226 to 347 s each on 16 vCPUs (AMD EPYC, Intel Xeon 6975P-C).", "rev-vdW-DF2 single points on 3 structures in the DFT code, with a search for lower electronic states, 2 runs (67 atoms): 909 to 1,004 s each on 16 vCPUs (Intel Xeon, Intel Xeon 6975P-C).", "RPBE single points on 3 structures in the DFT code, with a search for lower electronic states, 2 runs (67 atoms): 666 to 1,159 s each on 16 vCPUs (AMD EPYC, AMD EPYC 9755).", "r²SCAN+rVV10 force constants by finite differences in the DFT code, 6 runs (64 to 67 atoms): 2,025 to 4,113 s each on 16 vCPUs (AMD EPYC, AMD EPYC 9755, Intel Xeon, Intel Xeon 6975P-C).", "r²SCAN+rVV10 force constants by finite differences in the DFT code (3 atoms): 105 s on 8 vCPUs (AMD EPYC).", "relaxations with a learned potential, and not DFT (67 atoms): 1 s on one shared H100.", "r²SCAN+rVV10 rough relaxation of a proposed saddle across its mode in the DFT code, with the learned potential PET-MAD choosing the steps, 9 runs (67 atoms): 617 to 1,055 s each on 16 vCPUs (AMD EPYC 9755, Intel Xeon 6975P-C).", "r²SCAN+rVV10 rough relaxation of a proposed minimum in the DFT code, with the learned potential PET-MAD choosing the steps, 5 runs (67 atoms): 661 to 1,210 s each on 16 vCPUs (AMD EPYC 9755)."]}